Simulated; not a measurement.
{"formula": "CuInS2", "space_group": "P-4m2", "property": "refractive index and optical absorption", "method": {"name": "r²SCAN by independent particles, moved to HSE06's gap, without excitons, local fields, phonons or spin–orbit coupling", "program": "dft", "known_error": "In our tests on 54 crystals with direct gaps over 1.2 eV, it missed the refractive index measured below the gap by 3% on average, while Abbe numbers were about a quarter too high, and absorption near the edge was often only half the measured."}, "notes": ["The onsets share the error of HSE06's gap. In our tests on 80 compounds of Cu or Ag, HSE06 missed the measured gap by 0.35 eV on average, and was usually too narrow.", "The remaining notes are on the crystal's structure and ground state.", "r²SCAN puts Cu's and Ag's filled d levels too high, so such a compound's gap is typically 0.6 to 1.1 eV too narrow, and can close."], "caution": "Some of these results are doubtful; see the notes after them.", "structure": {"cell": {"a": 3.932, "c": 5.489}, "sites": [["Cu", "1a", 0, 0, 0], ["In", "1c", 0.5, 0.5, 0.5], ["S", "2g", 0, 0.5, 0.222]], "relaxed_in": "r²SCAN", "starting_structure": "a calculated one from the Open Quantum Materials Database"}, "values": {"refractive_index_at_long_wavelengths": 2.72, "electronic_permittivity": 7.42, "refractive_index_at_589_nm": 2.79, "refractive_index_at_589_nm_by_polarisation": {"across c": 2.74, "along c": 2.88}, "birefringence_at_long_wavelengths": 0.13, "birefringence_at_589_nm": 0.138, "abbe_number": null, "onset_of_direct_absorption_at_1_per_μm_eV": 1.14, "onset_above_band_gap_eV": 0.01, "onset_of_direct_absorption_at_10_per_μm_eV": 2.46, "direct_absorption_at_589_nm_per_μm": 7.4, "efficiency_of_an_ideal_solar_cell_0.5_μm_thick_by_direct_absorption_percent": 32.6}, "measured": ["Measured on CuInS2 (I-42d): electronic permittivity 6.3 (298 K, from refractive index squared).", "Measured on CuInS2 (chalcopyrite, I-42d): refractive index 2.6.", "Measured on CuInS2 (I-42d): refractive index 2.7907 (at 900 nm, in the basal plane).", "Measured on CuInS2 (I-42d): refractive index 2.5225 (at 10000 nm, along c).", "Measured on CuInS2 (I-42d): refractive index 2.602 (at 2000 nm, in the basal plane).", "Measured on CuInS2 (I-42d): refractive index 2.5918 (at 2000 nm, along c).", "Measured on CuInS2 (I-42d): refractive index 2.5366 (at 10000 nm, in the basal plane).", "Measured on CuInS2 (I-42d): size of the birefringence 0.0082 (ne < no)."], "ground_state": {"method": "r²SCAN", "program": "dft", "energy_above_hull_meV_per_atom": 0, "magnetic_order": "none"}, "notes_on_the_results": {"notes": ["Every transition is moved up by 0.80 eV, which makes the least direct gap 1.12 eV, as in HSE06. That is also its band gap.", "The transition across r²SCAN's least direct gap, at Γ, is allowed: its Kane energy 2|p|²/m is 3.6 eV, as a mean over polarisations (3.1 across c and 4.5 along c). That is summed over the 3 transitions within about 0.03 eV of the lowest.", "The polarisations' onsets lie close together: their spread, from where one reaches 1 per μm to where all do, is 0.02 eV.", "Up to 8 eV, the mean ε₂, smoothed, has peaks of 4.1 at 3.0 eV, 8.4 at 5.6 eV and 9.3 at 7.1 eV.", "Light of 589 nm lies above the direct gap, so the index there is the real part of a complex one, which we haven't tested and which can change fast with the wavelength. The mean index rises by 0.0999 from 656 to 486 nm, for an Abbe number of 17.9, which doesn't count, since the crystal absorbs at or near those wavelengths.", "Sunlight (AM1.5G) offers 43.6 mA/cm² above the band gap of 1.12 eV, of which a film 500 nm thick on a mirror, with no reflection at its front, absorbs 42.7. With only the radiative loss of a perfect absorber with that gap, a film's efficiency would be 32.6%. That is as uncertain as the absorption near the edge.", "The shift exceeds the gap that it corrects, so the strength of the absorption near the edge is uncertain."]}, "run_times": {"this_property": ["HSE06 single point with band energies (4 atoms, 245 k-points, bands at 2 k-points): 23 s on 16 vCPUs (AMD EPYC).", "r²SCAN single point with independent-particle optics, 2 runs (4 atoms, 392 k-points): 5 s (1 k-point for the optics, 6 empty bands) and 47 s (17 empty bands) on 4 vCPUs (AMD EPYC).", "Together these used 9.6 vCPU-minutes."]}}